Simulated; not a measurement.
{"series": "Knocking S, kicked with any ligands of its own, off a monolayer of MoS₂, along the normal, after a modification (added F)", "what_changes": "the coverage, and with it the site", "about": "These values are gathered from the members' own records, and the series may have further members that aren't given here. A pair of members is compared in the methods that have both. The methods disagree on it if two put it in opposite orders, each by more than any stated margin, and it's otherwise too close to tell if one is within that margin. Signs are counted likewise. A percentage is null where the mean size is within the margin. Agreement between methods doesn't show that they're right.", "quantities": [{"quantity": "the least kick that takes it off, in eV", "methods_and_checks": [{"for": ["none: S from atom 33, with 3 bonds to Mo"], "about": "Molecular dynamics in r²SCAN in VASP, on few k-points, with each threshold found to within 3%. Where surfaces are compared, each has one site, chosen for its few bonds to the host, and beside a foreign atom if any is. It needn't be the easiest site. A group's atoms all get the same velocity, and the threshold for a recoil of just one of them could be quite different. A sample was searched again in other functionals. Three thresholds in r²SCAN were checked against electron-beam damage. A threshold's largest part is the energy to free an atom, which was checked by 24 elements' cohesive energies, without zero-point or spin–orbit terms. In r²SCAN those are a mean of 0.36 eV (6%) off, and the differences between elements 0.51 eV (25%), of which 94% have the right sign. Those differences miss the mark of 20% that was set beforehand. The three thresholds meet theirs, which counts as a pass for a compound's bare sheet, though only one of them is such a sheet."}, {"for": ["2 in the cell, or 1.4 per nm²: SF₂ from atom 22, with 3 bonds to Mo", "4 in the cell, or 2.9 per nm²: S from atom 43, with 1 bond to Mo", "8 in the cell, or 5.7 per nm²: S₂F from atom 39, with 1 bond to Mo"], "about": "Molecular dynamics in r²SCAN in VASP, on few k-points, with each threshold found to within 3%. Where surfaces are compared, each has one site, chosen for its few bonds to the host, and beside a foreign atom if any is. It needn't be the easiest site. A group's atoms all get the same velocity, and the threshold for a recoil of just one of them could be quite different. A sample was searched again in other functionals. Three thresholds in r²SCAN were checked against electron-beam damage. A threshold's largest part is the energy to free an atom, which was checked by 24 elements' cohesive energies, without zero-point or spin–orbit terms. In r²SCAN those are a mean of 0.36 eV (6%) off, and the differences between elements 0.51 eV (25%), of which 94% have the right sign. The three thresholds meet the marks that were set beforehand, and those differences miss theirs, of 20%. Neither check has a surface of this sort, so it's unchecked."}], "members": [{"member": "none: S from atom 33, with 3 bonds to Mo", "r²SCAN": 6.35}, {"member": "2 in the cell, or 1.4 per nm²: SF₂ from atom 22, with 3 bonds to Mo", "note": "Its own record lists doubts.", "r²SCAN": 2.5}, {"member": "4 in the cell, or 2.9 per nm²: S from atom 43, with 1 bond to Mo", "note": "SMoF₃ leaves. Its own record lists doubts.", "r²SCAN": 1.89}, {"member": "8 in the cell, or 5.7 per nm²: S₂F from atom 39, with 1 bond to Mo", "note": "The search was stopped unfinished, for want of computing time. A kick of 0.4 eV took the S off, as S₂F. The threshold may be much lower. Its own record lists doubts."}]}, {"quantity": "the frozen removal energy, in eV", "methods_and_checks": ["In VASP, on few k-points. The energy to take the kicked atoms far away with every atom frozen, theirs and the slab's, as single points on the r²SCAN structure. The slab and the free atoms are each neutral, and each the lowest that a few starting spins led to. The other methods start from r²SCAN's electronic states, and only rVV10 has long-range dispersion. Nothing relaxes, so it's more than a desorption energy. It can't be measured."], "members": [{"member": "none: S from atom 33, with 3 bonds to Mo", "r²SCAN": 6.03, "r²SCAN+rVV10": 6.25, "PBEsol": 6.65, "RPBE": 5.38, "HSE06": 6.08}, {"member": "2 in the cell, or 1.4 per nm²: SF₂ from atom 22, with 3 bonds to Mo", "note": "Its own record lists doubts.", "r²SCAN": 2.83, "r²SCAN+rVV10": 3.18, "PBEsol": 3.12, "RPBE": 1.71, "HSE06": 2.6}, {"member": "4 in the cell, or 2.9 per nm²: S from atom 43, with 1 bond to Mo", "note": "Its own record lists doubts.", "r²SCAN": 5.15, "r²SCAN+rVV10": 5.28, "PBEsol": 5.92, "RPBE": 5.01, "HSE06": 4.62}, {"member": "8 in the cell, or 5.7 per nm²: S₂F from atom 39, with 1 bond to Mo", "note": "Its own record lists doubts.", "r²SCAN": 0.47, "r²SCAN+rVV10": 0.67, "PBEsol": 0.76, "RPBE": 0.15, "HSE06": 0.02}], "agreement": {"margin": 0.1, "all methods": {"on_each_member's_sign": {"agree": 3, "disagree": 0, "too_close_to_tell": 1}, "on_each_pair's_order": {"agree": 6, "disagree": 0}}, "r²SCAN+rVV10 against r²SCAN": {"on_each_member's_sign": {"agree": 4, "disagree": 0}, "on_each_pair's_order": {"agree": 6, "disagree": 0}, "mean_difference": 0.225, "mean_absolute_difference_as_percent_of_the_mean_size": 6.2, "mean_absolute_difference_in_changes_between_members_as_percent_of_their_mean_size": 3.6}, "PBEsol against r²SCAN": {"on_each_member's_sign": {"agree": 4, "disagree": 0}, "on_each_pair's_order": {"agree": 6, "disagree": 0}, "mean_difference": 0.492, "mean_absolute_difference_as_percent_of_the_mean_size": 13.6, "mean_absolute_difference_in_changes_between_members_as_percent_of_their_mean_size": 9.3}, "RPBE against r²SCAN": {"on_each_member's_sign": {"agree": 4, "disagree": 0}, "on_each_pair's_order": {"agree": 6, "disagree": 0}, "mean_difference": -0.558, "mean_absolute_difference_as_percent_of_the_mean_size": 15.4, "mean_absolute_difference_in_changes_between_members_as_percent_of_their_mean_size": 17.2}, "HSE06 against r²SCAN": {"on_each_member's_sign": {"agree": 3, "disagree": 0, "too_close_to_tell": 1}, "on_each_pair's_order": {"agree": 6, "disagree": 0}, "mean_difference": -0.29, "mean_absolute_difference_as_percent_of_the_mean_size": 8.7, "mean_absolute_difference_in_changes_between_members_as_percent_of_their_mean_size": 10.3}}}]}